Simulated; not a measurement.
{"formula": "Pt2Se3", "space_group": "R-3m", "property": "band gap", "method": {"name": "HSE06, without phonons or spin–orbit coupling, but for the values that name the coupling", "program": "dft", "known_error": "In our tests HSE06 closed several narrow gaps, of up to 0.3 eV, and an optical one of 0.75 eV. A zero can also be false where the real crystal has a lower symmetry."}, "notes": ["The calculation keeps the crystal's symmetry, so it could miss a gap that needs orbitals or charges to order, or atoms to pair."], "structure": {"cell": {"a": 3.74, "c": 50.134}, "sites": [["Pt", "6c", 0, 0, 0.0517], ["Pt", "6c", 0, 0, 0.1508], ["Se", "6c", 0, 0, 0.2558], ["Se", "6c", 0, 0, 0.3594], ["Se", "6c", 0, 0, 0.4615]], "relaxed_in": "r²SCAN+rVV10", "starting_structure": "a calculated one, made by putting other elements into a structure from the Materials Project or the Crystallography Open Database and relaxing it with the learned potential PET-OMat"}, "values": {"band_gap_eV": 0.0, "band_gap_with_spin_orbit_eV": 0.0}, "ground_state": {"method": "r²SCAN+rVV10", "program": "dft", "energy_above_hull_meV_per_atom": 16, "band_gap_eV": 0.0, "band_gap_with_spin_orbit_eV": 0.0, "magnetic_order": "none"}, "notes_on_the_results": {"notes": ["When HSE06 is made self-consistent with spin–orbit coupling, there is still no gap."]}, "run_times": {"this_property": ["HSE06 single point with band energies (10 atoms, 100 k-points, bands at 8 k-points): 59 min on 16 vCPUs (AMD EPYC).", "HSE06 single point (10 atoms, 100 k-points): 28 min on 16 vCPUs (AMD EPYC).", "r²SCAN+SOC single point with band energies (10 atoms, 169 k-points, with a search for the band edges over many further k-points): 17 s on 16 vCPUs (AMD EPYC).", "HSE06+SOC single point with band energies (10 atoms, 100 k-points, bands at 5 k-points): 4.3 h on 32 vCPUs (AMD EPYC).", "r²SCAN single point, 2 runs (10 atoms): 8 s (49 k-points) and 19 s (484 k-points) on 4 vCPUs (AMD EPYC).", "r²SCAN single point with band energies (10 atoms, 256 k-points, bands at 148 k-points): 15 s on 16 vCPUs (AMD EPYC).", "Together these used 160 vCPU-hours."]}}